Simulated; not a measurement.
{"material": "amorphous SiO₂/largely crystalline HfO₂ with an oxide layer of 50% Ho and 50% Tl", "family": "dipole layers between amorphous silica and largely crystalline hafnia", "design": {"dopant": "Ho", "codopant": "Tl", "share": 50}, "added_cations_1e14_per_cm2": {"Ho": 3.63, "Tl": 3.63}, "method": "Learned potentials made this structure. NEP89 quenched the two films, and PET-MAD relaxed them, and then, with every mass set to 25 u, melted the middle of the stack at 5000 K, held it at 3200 K for 4.5 ps, cooled it to 1400 K in 9 ps and then to 100 K, and relaxed it. r²SCAN in our DFT code at 500 eV (PAW, Γ point, dipole correction) then relaxed it for up to 12 steps, towards 0.12 eV/Å. Atoms tagged 0 stayed where the potentials put them, and those tagged 2 moved as one body. The undoped stacks' and crystalline oxides' values were calculated beforehand in our DFT code, with the same PAW files. A threshold shift is the vacuum step of a blank, which is the same stack with a layer of HfO₂, less this stack's. The learned potential is poor for open 4f shells, so it melted Y in place of Ho, and only the DFT relaxation tells the two apart. There Ho is trivalent, with its 4f electrons held in the core, so their levels are left out of the gap.", "check_against_measurements": {"summary": "This method missed its check against measured shifts twice. At first, against the stack with no layer, only three of La, Al, Y, Mg and Sc had the right sign, where four were asked. The blank was brought in after that, and Ti, Ta, Sr and three lanthanides were tried, the last with Y standing in for them in the melt. Differences between layers were then 0.32 V off (root mean square), where 0.25 was allowed and predicting no change gives 0.44. Against the blank, ten of the 11 shifts were too negative, and two of the three measured as positive weren't reproduced. The most negative shift was about twice the largest reported for it, and for the four new elements with negative measured shifts, differences were no better than predicting none. So the check supports a large change's direction, and not its size. Most measured doses are unknown, and two values are inferred from abstracts. The other elements, and the gap, thickness and energy, are unchecked.", "properties": {"threshold shift": {"bar": "missed, with differences between layers 0.32 V off, where 0.25 was allowed and predicting no change gives 0.44, and two of three measured positive shifts not reproduced", "least_change_taken_as_resolved": "0.75 V"}}}, "limits": "There is no silicon channel, gate metal or fixed charge, and the layer was put at the interface by hand. The potentials have no explicit long-range electrostatics. PET-MAD's energies favour large dipoles more than r²SCAN's do, so it probably exaggerates differences between layers. The slab's free faces can set its gap. The melt's height is fixed by an assumed volume for each oxide, which the added thickness mostly repeats.", "caution": "Some of these results are doubtful; see the notes after them.", "zero_of_the_shifts": "The blank only adds HfO₂ to HfO₂, which should shift nothing, yet its vacuum step lies 0.26 ± 0.05 V from that of the stack with no layer, for an unknown cause. So the zero of these shifts is unsure by about that much, and those from the blank were mostly more negative than the measured ones.", "cells": 126, "threshold_shift_V": {"mean": -0.807, "standard_error": 0.076}, "added_thickness_angstrom": {"mean": 2.531, "standard_error": 0.025}, "slab_gap_r2SCAN_plus_HSE06_opening_eV": {"mean": 4.222, "standard_error": 0.094}, "energy_per_cation_from_crystalline_oxide_eV": {"mean": -0.308, "standard_error": 0.031}, "single_cells_shifts_V": [-0.8, -0.52, -1.28, -1.03, -2.22, -0.03, -0.68, -0.83, -0.87, -0.59, -1.65, -2.7, 0.03, -1.04, -2.34, -0.97, -1.45, -1.11, 0.22, -0.29, -1.32, -0.92, -1.24, -0.73, -1.57, 0.33, -0.21, -0.74, 0.15, 0.14, 0.59, -1.58, -1.31, 0.25, -0.25, -0.41, -0.45, -0.7, -0.36, -0.42, 0.17, -1.81, -1.37, -1.68, -0.68, 0.31, 0.9, -0.57, -0.02, -0.59, -0.44, 0.29, -0.33, 0.42, -0.55, -2.1, -0.81, -0.54, -1.5, 0.01, -1.1, -0.24, -1.48, -1.72, -0.55, -0.32, -0.92, 0.06, -1.17, -0.51, 1.47, 0.22, -1.43, 0.01, -0.51, -1.05, -1.36, -1.96, -1.36, 0.37, -1.2, -0.86, -0.58, -0.42, -0.53, -1.46, -1.67, -1.1, -2.27, -1.66, -0.12, -0.95, -0.42, -0.28, -2.7, -1.45, -3.74, -0.99, -3.33, -1.26, -1.02, -2.72, -0.1, -0.17, -0.69, -0.53, -0.11, -1.35, 0.31, -1.37, -1.22, -1.02, 0.08, -0.33, -0.54, -1.61, -1.27, -0.51, -0.54, 0.26, 0.84, -0.62, -2.82, -1.43, -0.66, -0.21], "report": "Means over 126 cells, each ± its standard error. Learned potentials melted, quenched and relaxed them, and r²SCAN relaxed their middles further.\nLeft out: 2 because an atom of the melt reached an outer face.\nThreshold shift from the blank: −0.81 ± 0.08 V. Single cells scatter by 0.86 V, with quartiles of −1.34, −0.69 and −0.26 V.\nThat is a dipole of −0.30 ± 0.03 D for each added cation, counted positive where the hafnia's side is positive.\nFrom the stack with no layer, the shift would be −0.54 ± 0.08 V. The check against measurements didn't settle which zero is better.\nFormal ionic charges on the same atoms, with no electronic screening, would give −1.99 ± 0.35 V from the blank.\nIn 4 of the cells, HSE06 at fixed atoms moves the shift by −0.05 ± 0.01 V. That isn't included.\nNo measured shift was compared for Ho.\nNo measured shift was compared for Tl.\nHo: effective coordination number 5.1, with Ho–O bonds of 2.23 Å. Of its oxygens, 44% also bind Si and 60% Hf. Its depths have a standard deviation of 2.0 Å.\nTl: effective coordination number 3.7, with Tl–O bonds of 2.66 Å. Of its oxygens, 59% also bind Si and 48% Hf. Its depths have a standard deviation of 2.2 Å.\nAgainst the stack with no layer, Si–O–Si bridges change by −1.1 ± 0.2 a cell, and oxygens on just one Si by +2.3 ± 0.4. Against the blank, whose HfO₂ itself opens about two bridges, they change by +0.9 ± 0.2 and −1.8 ± 0.4.\nThickness added to the stack with no layer: +2.53 ± 0.02 Å. The melt was held 2.62 Å taller, by an assumed 36.0 Å³ for each added cation with its oxygen, so this thickness mostly repeats an input.\nGap of the whole slab: 4.22 ± 0.09 eV, against 5.09 in the blank. It is r²SCAN's mean of 3.50 eV, plus the 0.72 eV that HSE06 adds in 4 of the cells.\nIn r²SCAN the highest filled state lies 71% on O, 25% on Tl, with 11% in the two unmelted outer layers. In r²SCAN the lowest empty state lies 39% on O, 36% on Tl, 17% on Hf, with 21% in the two unmelted outer layers. A state's shares are as our DFT code divides it among the atoms, and another division would give other shares.\nEnergy to take in a cation from Ho₂O₃ (space group 206, relaxed in r²SCAN in VASP) and Tl₂O (space group 166, at its PBEsol structure): −0.31 ± 0.03 eV. It includes what the fast quench leaves in the glass.\nThe learned potential is poor for open 4f shells, so it melted Y in place of Ho, and only the DFT relaxation tells the two apart. There Ho is trivalent, with its 4f electrons held in the core, so their levels are left out of the gap.\nr²SCAN's root mean square force on the melted atoms was 0.23 eV/Å before it relaxed them. The largest force left in a cell has a median of 0.10 eV/Å, and is at most 3.38.", "notes_on_the_results": {"known_limit": "Where our DFT code holds a lanthanide's 4f shell in the core, it uses pslibrary's PAW files with an added f projector. That projector was set by agreement with VASP, so a repeat in VASP isn't wholly independent. "}, "run_times": ["melt and quench of 2 cells with the learned potential PET-MAD, 64 runs (160 atoms): 2,707 to 10,926 s each on 4 vCPUs (AMD EPYC, Intel Xeon).", "r²SCAN relaxation in our DFT code, 126 runs (160 atoms): 123 to 1,698 s each on 16 vCPUs (AMD EPYC, Intel Xeon).", "HSE06 single point in our DFT code, 4 runs (160 atoms): 469 to 783 s each on 16 vCPUs (AMD EPYC, Intel Xeon)."]}